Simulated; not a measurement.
{"subject": "Segregation of S in place of Al to the metastable form of the coincidence interface of Al-terminated θ-CuAl2(001) with N-terminated WC-type TaN(0001)", "series": ["Guests in place of Al at the metastable form of the coincidence interface of Al-terminated θ-CuAl2(001) with N-terminated WC-type TaN(0001), in which the guest changes", "S in place of Al at the interfaces of CuAl2 (θ phase), in which the other material or the faces that meet changes"], "method": "Plane-wave PAW r²SCAN, at a cutoff of 510 eV, with no spin–orbit coupling, zero-point energy or entropy. The periodic cell has 210 sites and one guest for every 1.08 nm² of the interface, 8.5 Å from its images. Its size is fixed, and its second interface, whose atoms are held, is 13.9 Å away across the CuAl2. The learned potential PET-MAD proposed forms at the interface from 86 starts. r²SCAN relaxed 8 of those forms, mostly the likeliest to be lowest. The perfect crystal, in a cell of 96 sites, was searched likewise. Throughout, the perfect crystal included, the guest replaces one Al atom. It may prefer another sort of site, which isn't compared here. A guest beside a vacancy wasn't tried, and a large one may lie lower there. Nor was it tried on the sites of the TaN or inside that, where it may lie lower. Relaxations ran to 0.015 eV/Å, looser than the program's default, on 4 k-points with a Gaussian smearing of 0.25 eV. Each energy is a single point on 24 k-points, at a smearing of 0.15 eV, with a search for lower electronic states, extrapolated to no smearing. In those the program solves a few k-points and interpolates to the rest, which isn't its default, and the search's trials take a coarser mesh. The other cells' meshes are about as dense. The other methods are such single points on r²SCAN's lowest structures, scaled to their own volume of CuAl2: PBEsol (480 eV, lengths × 1.0011) and RPBE (480 eV, lengths × 1.0199). Neighbours are an element's atoms up to 1.25 times as far as its nearest. A Bader charge is left out where the program warned that the basins are ill-defined. A segregation energy is a form's energy less that of the guest's lowest form in the perfect crystal, so a negative one means that the interface binds it. Whether the guest would dissolve or precipitate isn't tested.", "known_errors": "In our tests on 6 cases at interfaces, twice the area moved the lowest segregation energy by 0.04 eV on average (8% of the mean size, and at most 0.11 eV), and the change in the work of separation by 0.07 eV on average (8% of the mean size, and at most 0.18 eV). Harder searches on other potentials found a form over 0.05 eV lower, in the bulk or at the interface, in none of 20 random cases, and on the faces in 4 of 20. None of those tests had a compound wire or SiO2. ", "lab_check": "Too few measurements could be compared to pass or fail our segregation energies at interfaces. Against the only one, a loosely measured enthalpy at Al's interface with Al₂O₃, r²SCAN bound the guest too weakly, by 57% of the measured size.", "clean_interface": {"method": "r²SCAN", "surface_cells_of_wire_and_partner": [3, 15], "angle_between_their_shortest_lattice_vectors_deg": 15.0, "wire_strain_percent": 0, "partner_principal_strains_percent": [0.1, -3.7], "wire_thickness_A": 13.9, "partner_thickness_A": 9.8, "wire_atoms_in_a_full_layer": 18, "wire_atoms_added_at_the_interface": 15, "wires_outer_layers": [{"atoms": 14, "spacing_from_the_partners_first_layer_A": 1.09}], "pairs_across_the_interface": {"Al-N": {"shortest_A": 1.87, "within_2.3_A": {"pairs_per_nm2": 38.9, "mean_A": 1.99}}, "Al-Ta": {"shortest_A": 2.94, "within_3.49_A": {"pairs_per_nm2": 38.9, "mean_A": 3.05}}, "Cu-N": {"shortest_A": 3.08}, "Cu-Ta": {"shortest_A": 4.49}}, "work_of_separation_J_m2": 5.51, "parted_face": "The faces keep the interface's own arrangement or number of atoms, so they aren't both perfect.", "work_of_adhesion_against_a_perfect_face_J_m2": 4.86, "work_of_parting_one_layer_within_the_wire_J_m2": 2.47, "found_by": "learned potentials' searches over translations and the number of the wire's formula units, with the lowest forms relaxed in r²SCAN. The orientation and termination were chosen, and the interface was kept sharp.", "antisites": "The clean interface already has Cu on or near sites of the crystal's Al (2.6 to 3.1 Å from the plane) and Al on a site of the crystal's Cu (3.6 Å from the plane). Sites here are named by their atoms in the clean cell. So a guest or vacancy in such an atom's place is really on the other sublattice, and its binding includes that antisite's removal, while the other element in its place restores the crystal's order."}, "doubts": ["Some of these results are doubtful; see the notes after them."], "in_the_perfect_crystal": [{"form": "in place of Al", "r²SCAN": {"site_without_the_guest": {"neighbours": "4 Cu at a mean 2.56 Å and 11 Al at a mean 3.04 Å", "Voronoi_volume_A3": 15.6}, "guest_off_that_site_A": 1.13, "guest_to_neighbours_A": {"Al": [2.36, 2.37, 2.41, 2.77], "Cu": [2.52, 2.52]}, "guest_Voronoi_volume_A3": 16.2, "largest_move_of_the_host_A": 0.28, "guest_Bader_charge_e": -1.6}}], "at_the_interface": [{"form": "in place of Al, 2.2 Å from the plane", "such_places_per_nm2": 0.93, "r²SCAN": {"site_without_the_guest": {"neighbours": "2 Cu at a mean 2.54 Å and 10 Al at a mean 2.86 Å", "Voronoi_volume_A3": 15.4}, "guest_off_that_site_A": 0.77, "guest_to_neighbours_A": {"Al": [2.32, 2.33, 2.42, 2.88], "Cu": [2.34], "N": [3.13, 3.13, 3.14]}, "guest_Voronoi_volume_A3": 15.7, "largest_move_of_the_host_A": 0.15, "segregation_energy_eV": -1.0}}, {"form": "in place of Al, 2.0 Å from the plane", "such_places_per_nm2": 0.93, "r²SCAN": {"site_without_the_guest": {"neighbours": "3 N at a mean 1.99 Å", "Voronoi_volume_A3": 12.1}, "guest_off_that_site_A": 1.48, "guest_to_neighbours_A": {"Al": [2.27, 2.31, 2.43], "N": [2.99, 3.12, 3.37]}, "guest_Voronoi_volume_A3": 16.4, "largest_move_of_the_host_A": 0.84, "segregation_energy_eV": -0.7}}, {"form": "in place of Al, 2.3 Å from the plane (the roomiest site)", "such_places_per_nm2": 0.93, "r²SCAN": {"site_without_the_guest": {"neighbours": "2 Cu at a mean 2.62 Å and 10 Al at a mean 2.91 Å", "Voronoi_volume_A3": 16.5}, "guest_off_that_site_A": 0.65, "guest_to_neighbours_A": {"Al": [2.32, 2.42, 2.6, 2.62, 2.79], "Cu": [2.96, 3.19], "N": [3.17, 3.23, 3.31]}, "guest_Voronoi_volume_A3": 17.1, "largest_move_of_the_host_A": 0.2, "segregation_energy_eV": -0.57}}, {"form": "off its site, 1.9 Å from the plane, with one Al site left empty 1.6 Å away", "such_places_per_nm2": 0.93, "r²SCAN": {"site_without_the_guest": {"neighbours": "3 N at a mean 1.99 Å and 8 Al at a mean 2.85 Å", "Voronoi_volume_A3": 11.8}, "guest_off_that_site_A": 1.65, "guest_to_neighbours_A": {"Cu": [2.25, 2.39], "Al": [2.35, 2.39, 2.6, 2.68], "N": [2.88, 3.09, 3.31]}, "guest_Voronoi_volume_A3": 14.7, "largest_move_of_the_host_A": 1.09, "segregation_energy_eV": -0.54}}, {"form": "off its site, 2.1 Å from the plane, with one Al site left empty 1.8 Å away", "such_places_per_nm2": 0.93, "r²SCAN": {"site_without_the_guest": {"neighbours": "3 N at a mean 1.98 Å and 9 Al at a mean 2.86 Å", "Voronoi_volume_A3": 11.8}, "guest_off_that_site_A": 1.81, "guest_to_neighbours_A": {"Al": [2.28, 2.36, 2.48, 2.52, 2.65], "N": [3.08, 3.08, 3.36, 3.82]}, "guest_Voronoi_volume_A3": 16.6, "largest_move_of_the_host_A": 1.43, "segregation_energy_eV": -0.24}}, {"form": "off its site, 2.1 Å from the plane, with one Al site left empty 1.6 Å away", "such_places_per_nm2": 0.93, "r²SCAN": {"site_without_the_guest": {"neighbours": "3 N at a mean 1.99 Å and 2 Cu at a mean 2.61 Å", "Voronoi_volume_A3": 11.7}, "guest_off_that_site_A": 1.64, "guest_to_neighbours_A": {"Cu": [2.32, 2.34, 2.47], "Al": [2.44, 2.56, 2.96], "N": [3.04, 3.23, 3.55, 3.65]}, "guest_Voronoi_volume_A3": 16.1, "largest_move_of_the_host_A": 1.27, "guest_Bader_charge_e": -1.24, "segregation_energy_eV": -0.07}}, {"form": "off its site, 1.9 Å from the plane, with one Al site (the tightest) left empty 1.6 Å away", "such_places_per_nm2": 0.93, "r²SCAN": {"site_without_the_guest": {"neighbours": "3 N at a mean 1.98 Å, 2 Cu at a mean 2.50 Å and 7 Al at a mean 2.84 Å", "Voronoi_volume_A3": 10.7}, "guest_off_that_site_A": 1.59, "guest_to_neighbours_A": {"Cu": [2.24, 2.3], "Al": [2.27, 2.52, 2.64], "N": [2.88, 2.96, 3.48, 3.58]}, "guest_Voronoi_volume_A3": 14.5, "largest_move_of_the_host_A": 1.34, "segregation_energy_eV": 0.86}}], "lowest_form": {"segregation_energy_eV": {"r²SCAN": -1.0, "PBEsol": -1.04, "RPBE": -0.92}, "agreement": "The methods agree on the sign. In r²SCAN, PBEsol and RPBE the interface binds the guest. They span 0.12 eV, or 12% of the largest."}, "cohesion": {"method": "The cell is parted between its two materials by 13 Å of vacuum, with a dipole correction, and relaxed. The change in the work of separation is the guest's energy on the faces less that in its lowest form at the interface (Rice and Wang's measure), so a positive one strengthens it and a negative one embrittles it. This is ideal brittle parting, with no plasticity, and it matters only as far as the guest gathers there. r²SCAN relaxed 5 of the potential's forms on the faces. The two materials stay joined at the cell's second interface.", "lab_check": "This sort missed its lab check, of the sign of a guest's effect on adhesion. With the guest in the lowest form that counted on either face, r²SCAN (in some cases r²SCAN+rVV10) had the right sign in 12 of 13 cases where it lowers a measured adhesion, and in 6 of 11 where it raises one (3 of 11 before we found values on oxides' faces unsound, and stopped counting them). With the guest kept on the wire's face those were 9 of 13 and 9 of 11. Most of the measurements are loose, and a bare face can be far more reactive than a real one.", "doubts": ["Some of these results are doubtful; see the notes after them."], "with_the_guest_on_the_face_of_the_wire": {"form": "0.7 Å beyond the outermost plane of the face of CuAl2, with one Al site left empty 3.0 Å away", "r²SCAN": {"site_without_the_guest": {"neighbours": "8 Al at a mean 2.82 Å and 4 Cu at a mean 4.00 Å"}, "guest_off_that_site_A": 3.01, "guest_to_neighbours_A": {"Al": [2.34, 2.35, 2.38]}, "largest_move_of_the_host_A": 1.94, "change_in_work_function_eV": 0.11, "segregation_energy_eV": -2.79}, "change_in_work_of_separation_eV_per_guest": {"r²SCAN": -1.8, "PBEsol": -1.52, "RPBE": -1.59}, "at_this_coverage": {"r²SCAN": {"J_m2": -0.27, "percent_of_the_clean_work": -4.8}}, "agreement": "The methods agree on the sign. In r²SCAN, PBEsol and RPBE it lowers the work of this parting, which may not be the easiest. They span 0.28 eV, or 16% of the largest."}, "with_the_guest_on_the_face_of_the_other_material": "No form there counted, so there's no value, though that parting may be the easier one.", "notes_on_the_results": {"doubts": ["Relaxed again without the guest, the host of the form on the CuAl2 ends in another form, 0.09 eV below the clean parted cell in r²SCAN. The guest's energies there count from that host. If it takes that form only once the guest has gone, they're too high by as much.", "A form that counts on the faces moves three or more of the host's atoms by over 0.6 Å in this narrow cell, so its energy may depend on the coverage. ", "The host's moves on the faces count from a stored cell, which moves by up to 1.5 Å with no guest.", "The clean CuAl2 parts more easily within itself, so this isn't where the joint would break, and its own atoms may also gain by staying on the other face.", "So its faces are metastable, and the value of a guest that disturbs them is unsure by up to about 1.8 eV."]}}, "structure": {"about": "The lowest form at the interface, relaxed in r²SCAN, in Å, from the guest outwards. The interface is normal to z.", "cell": [[6.001, 6.001, 0.0], [-12.001, 6.001, 0.0], [1.547, -1.258, 23.651]], "atoms": "S 0.00 0.00 0.00; Al 1.63 0.47 1.59; Al -0.44 -1.65 1.58; Cu 0.47 -1.60 -1.64; Al -1.29 1.28 1.59; Al 2.72 -0.76 -0.56; Cu 1.74 2.41 -0.48; Al -2.28 -1.89 -0.73; N -1.64 -0.37 2.64; N 1.15 -1.17 2.66; N 0.37 1.63 2.67; Al -0.98 2.97 -0.59; Al -3.00 0.99 -0.69; Al 1.63 0.38 -2.88; Al -1.56 -0.71 -3.03; Cu -0.52 -3.52 -0.34; Al 0.76 3.24 1.60; Al -3.29 -0.71 1.57; Al -0.36 2.18 -3.00; Al 2.44 -2.35 1.70; Cu 1.99 -3.26 -0.44; Ta -0.04 0.04 4.13; Cu 3.62 1.35 -1.63; N 3.19 0.87 2.67; N -0.83 -3.18 2.72; N -2.44 2.43 2.71; Cu 0.57 -1.63 -4.07; Al 3.57 2.45 1.51; Al 2.56 -2.63 -2.84; Al -0.38 -3.66 -2.85; Al 4.35 -0.43 1.71; Al 0.51 -4.47 1.57; Al -2.05 4.05 1.66; Al -4.13 2.11 1.61; Cu -2.42 1.31 -4.12; Cu -3.50 3.53 -0.33; Al 2.46 3.26 -2.87; Ta -2.04 -1.96 4.14; Ta 1.97 2.05 4.15; Ta 0.77 -2.77 4.16; Ta 2.76 -0.75 4.17; N -3.63 -2.35 2.67; Ta -2.84 0.84 4.15; Ta -0.83 2.83 4.16; N 3.92 -1.91 2.78; Al -5.02 -1.09 -0.68; Cu 4.48 -2.45 -0.94; N -0.42 4.42 2.71; N -4.45 0.46 2.67; N 2.00 -3.98 2.71; Al -4.48 0.39 -2.97; Al -0.48 0.27 -5.43; Al -3.38 3.21 -2.84; Al 5.44 0.03 -0.55; Al 4.57 -0.76 -2.96; Cu 3.65 1.32 -4.09; Al 1.52 2.17 -5.14; Cu -5.54 1.55 -0.72; N -1.64 -0.36 5.58; N 1.16 -1.16 5.59; N 0.37 1.64 5.58; Al 2.69 -0.79 -5.15; Al -1.31 5.14 -2.78; Al -1.38 -2.66 -5.23; Al 3.76 -4.69 -1.41; Al -3.33 -0.67 -5.27; Al -6.09 0.10 1.61; Al 3.26 -5.19 1.60; Al -1.48 3.42 -5.14; Ta 4.78 1.25 4.16; N -0.83 -3.15 5.59; Ta -4.84 -1.15 4.16; N 3.17 0.86 5.60; Ta 3.59 -3.56 4.14; Al 1.59 -3.76 -5.14; N -2.43 2.44 5.60; N 5.99 0.03 2.71; Ta -3.63 3.64 4.19; N -5.18 3.26 2.76; N -3.22 5.23 2.75; Cu 0.65 -1.83 -6.50; Cu -5.38 -1.68 -4.05; Ta -0.03 0.04 7.03; N -3.63 -2.35 5.58; Cu 6.68 -1.73 -1.68; Ta 5.57 -1.58 4.14; N 3.97 -1.95 5.60; N 1.97 -3.95 5.61; N -4.44 0.45 5.59; Cu 3.62 -4.74 -3.96; N -0.43 4.44 5.60; Ta -5.65 1.66 4.13; Cu -2.44 1.48 -6.67; Al -4.42 2.29 -5.29; Al -6.32 2.34 -2.98; Al 4.53 -2.67 -5.18; Al 7.20 -1.24 1.62; Cu -7.48 -0.60 -0.30; Al 1.62 0.26 -7.35; Cu 3.70 1.25 -6.47; Ta -2.03 -1.96 7.04; Ta 1.97 2.05 7.05; Al -0.11 2.27 -7.25; Ta 2.77 -0.76 7.05; Ta 0.77 -2.76 7.06; Ta -2.84 0.84 7.04; Ta -0.83 2.85 7.04; Al 5.69 0.36 -5.24; N -7.25 1.18 2.75; Cu 7.88 0.12 -0.33; Cu 6.60 -1.68 -4.13; Al 7.52 0.34 -2.84; Al -3.35 5.28 -5.11; N 5.97 0.04 5.61; Al -6.35 0.33 -5.23; Al -3.19 -2.57 -7.23; Al 2.81 -2.65 -7.40; Cu -5.33 -1.59 -6.48; Ta 4.77 1.24 7.05; N 0.36 1.65 8.45; N -1.65 -0.35 8.46; N 1.16 -1.15 8.47; Ta -4.83 -1.15 7.06; Ta 7.58 0.43 4.18; Ta 3.57 -3.55 7.07; Ta -7.63 -0.37 4.19; Al -0.49 -3.53 -7.97; Ta -3.64 3.65 7.07; N 4.77 -4.75 5.60; Al -1.58 0.34 -8.65; Al -3.09 3.83 -7.54; Al -4.29 0.22 -7.92; Cu 0.26 -1.32 -8.94; N 3.15 0.86 8.47; N -0.83 -3.16 8.47; Ta 5.57 -1.56 7.08; N -2.44 2.44 8.47; Ta -5.63 1.65 7.06; N 6.76 -2.75 5.60; Al 4.86 -0.43 -7.94; N -3.63 -2.35 8.48; Cu -5.37 4.40 -6.53; N -4.44 0.45 8.48; N 1.97 -3.95 8.51; N 3.96 -1.95 8.51; N -0.43 4.45 8.48; Cu 3.39 1.52 -8.91; Al 0.88 1.44 -9.60; Cu -2.24 -1.95 -9.34; Cu 1.11 3.91 -8.96; Cu -1.25 3.03 -9.28; Ta -0.05 0.06 9.88; Al 2.67 -0.92 -9.53; Al -6.33 2.28 -7.33; Cu -3.49 2.12 -9.39; Ta -2.00 -1.96 9.94; Ta 2.74 -0.70 9.95; Ta -0.85 2.85 9.90; Ta 0.73 -2.74 9.97; Ta -2.82 0.85 9.94; Ta 7.57 0.44 7.08; Ta 1.93 2.06 9.99; N 5.98 0.03 8.51; Ta -7.63 -0.35 7.07; N 8.76 -0.75 5.63; Cu 4.42 -2.62 -9.31; Al 7.47 0.49 -7.60; Cu -8.40 1.16 -6.49; Al -6.94 -0.55 -8.27; N 4.76 -4.75 8.50; Ta 4.77 1.23 9.93; Ta -4.82 -1.18 9.97; Ta 3.57 -3.55 9.99; Cu -5.20 4.21 -8.99; N 6.76 -2.75 8.51; Cu -5.88 1.48 -9.44; Ta -3.62 3.66 9.98; Al 0.70 -0.88 -11.33; Al -1.60 1.33 -11.21; N 0.28 1.65 11.29; N 1.10 -1.09 11.31; N -1.61 -0.35 11.31; Al 2.06 -3.22 -10.87; Cu 2.79 0.89 -11.16; Ta -5.64 1.66 9.97; Ta 5.57 -1.56 10.04; Cu 4.93 -0.58 -10.53; N 3.15 0.91 11.27; Al -1.22 -3.15 -11.25; N -0.85 -3.23 11.35; N -2.41 2.45 11.33; Al 1.95 3.67 -11.31; N 3.85 -1.92 11.29; Al -2.38 4.08 -11.17; N -3.55 -2.32 11.37; N -0.43 4.40 11.37; N -4.42 0.44 11.38; Al -4.68 0.51 -11.29; N 8.77 -0.75 8.51; N 1.98 -3.93 11.54; Cu -8.65 1.22 -9.04; Ta 7.59 0.44 10.02; Ta -7.64 -0.37 9.98; N 5.98 0.10 11.33; Al 7.42 0.17 -10.48; Al -5.52 3.39 -11.28; N 4.79 -4.80 11.35; N 6.82 -2.78 11.33; Al -7.63 1.23 -11.28; N 8.78 -0.74 11.32"}, "notes_on_the_results": {"doubts": ["The clean interface is only metastable. "]}, "run_times": ["relaxations with the learned potential PET-MAD, which propose the guest's sites, 3 runs (96 to 210 atoms): 59 to 1,110 s each on 16 vCPUs (AMD EPYC, Intel Xeon).", "r²SCAN relaxation, 4 runs (96 atoms): 94 to 246 s each on 8 vCPUs (AMD EPYC, Intel Xeon).", "r²SCAN single point, with a search for lower electronic states, in the DFT code, 2 runs (96 atoms): 359 to 433 s each on 8 vCPUs (AMD EPYC, Intel Xeon).", "PBEsol stresses of the perfect crystal, for its lattice, in the DFT code (6 atoms): 51 s on 16 vCPUs (AMD EPYC).", "PBEsol single point, with a search for lower electronic states, in the DFT code, 2 runs (96 atoms): 186 to 355 s each on 8 vCPUs (Intel Xeon).", "RPBE stresses of the perfect crystal, for its lattice, in the DFT code (6 atoms): 49 s on 16 vCPUs (AMD EPYC).", "RPBE single point, with a search for lower electronic states, in the DFT code, 2 runs (96 atoms): 218 to 235 s each on 8 vCPUs (AMD EPYC, Intel Xeon).", "r²SCAN relaxation, 22 runs (210 atoms): 300 to 2,592 s each on 16 vCPUs (AMD EPYC, AMD EPYC 9755, Intel Xeon).", "r²SCAN relaxation, 4 runs (210 atoms): 19 to 76 s each on one H100.", "r²SCAN single point, with a search for lower electronic states, in the DFT code, 5 runs (210 atoms): 1,033 to 2,062 s each on 16 vCPUs (AMD EPYC, Intel Xeon).", "r²SCAN single point, with a search for lower electronic states, in the DFT code, 2 runs (210 atoms): 59 to 65 s each on one H100.", "r²SCAN single point, with a search for lower electronic states, in the DFT code, in which at least one calculation stopped for want of memory: 231 s on 16 vCPUs (Intel Xeon).", "r²SCAN single point, with a search for lower electronic states, in the DFT code, 3 runs (210 atoms): 542 to 3,245 s each on 32 vCPUs (AMD EPYC, Intel Xeon).", "PBEsol single point, with a search for lower electronic states, in the DFT code (210 atoms): 950 s on 16 vCPUs (Intel Xeon).", "PBEsol single point, with a search for lower electronic states, in the DFT code, 2 runs (210 atoms): 39 to 62 s each on one H200.", "RPBE single point, with a search for lower electronic states, in the DFT code (210 atoms): 564 s on 16 vCPUs (AMD EPYC).", "RPBE single point, with a search for lower electronic states, in the DFT code, 2 runs (210 atoms): 31 to 64 s each on one H200.", "r²SCAN relaxation (210 atoms): 38 s on one H200.", "r²SCAN single point, with a search for lower electronic states, in the DFT code (210 atoms): 153 s on one H200.", "PBEsol single point, with a search for lower electronic states, in the DFT code, 2 runs (210 atoms): 65 to 73 s each on one H100.", "RPBE single point, with a search for lower electronic states, in the DFT code, 2 runs (210 atoms): 69 to 73 s each on one H100."]}